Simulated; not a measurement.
{"formula": "GaSe", "space_group": "R3m", "property": "point defect", "of": {"defect": "P on Se's site", "site": ["Se", "3a", 0, 0, 0.4823]}, "method": {"name": "HSE06 supercell at one k-point, with the atoms relaxed from where r²SCAN+rVV10 left them after a search in PBEsol, and corrected for its size, with r²SCAN+rVV10's changes of energy in a larger supercell of 128 atoms", "program": "VASP 6.6.1, with our DFT code for the band gap and the permittivities, and pydefect 0.10.1 for the correction", "known_error": "Only two deep acceptors' levels were checked, which were 0.06 and 0.13 eV deeper than measured; those tests had no larger supercell and no relaxation in the hybrid."}, "notes": ["Only the nearest neighbours are listed, so longer bonds may be left out. An element's sites are numbered in the order in which the structure lists them.", "The remaining notes are on the crystal's structure and ground state.", "The gap in r²SCAN+rVV10 is typically 20 to 30% too narrow, by our tests."], "caution": "Some of these results are doubtful; see the notes after them.", "structure": {"cell": {"a": 3.755, "c": 24.09}, "sites": [["Ga", "3a", 0, 0, 0], ["Ga", "3a", 0, 0, 0.1009], ["Se", "3a", 0, 0, 0.2853], ["Se", "3a", 0, 0, 0.4823]], "relaxed_in": "r²SCAN+rVV10", "starting_structure": "a calculated one from the Materials Project"}, "values": {"host_band_gap_eV": 1.83, "stable_charges": [0, -1], "transition_levels": [{"charges": "0/-1", "above_valence_band_eV": null, "below_conduction_band_eV": null}]}, "ground_state": {"method": "r²SCAN+rVV10", "program": "our DFT code", "energy_above_hull_meV_per_atom": 0, "magnetic_order": "none"}, "notes_on_the_results": {"notes": ["Charges from +1 to −1 were calculated, in a supercell of 48 atoms whose images lie 11.2 Å apart. There, at one mean-value k-point, away from Γ, VASP relaxed 14 defect structures with PBEsol, and then, with r²SCAN+rVV10, the best at each charge that the defect held. A relaxation stops, often at its first step in the second functional, once it is predicted to gain under 4 meV more in the first or 8 meV in the second, and that gain is counted. One that runs out of steps may have up to 50 meV left. The size correction (after Kumagai and Oba) uses a static permittivity of 6.1 to 10.4 by axis. Each of two sites of Se had its own search through the charges. The numbers here are for the site Se2, on which the defect costs least in r²SCAN+rVV10, to within 0.05 eV, at a charge of −1.", "VASP then relaxed the perfect cell and two of the defect's structures in HSE06, on the same lattice but without dispersion forces. The perfect cell's atoms moved by up to 0.02 Å, which gained 0.01 eV, and the defect's structures were given the same moves beforehand. The valence-band top is the perfect cell's highest level, moved by r²SCAN's step from its k-point to the true top. The gap of 1.83 eV is HSE06's by our DFT code on r²SCAN's structure, less the 0.01 eV by which relaxing narrowed it at the cell's k-point.", "A carrier is widely spread in the hybrid. In so small a cell its exchange with itself and the size correction then make its level too deep, so that isn't settled. In our tests such acceptors came out 0.15 to 0.35 eV deeper than measured.", "With r²SCAN+rVV10, VASP also relaxed the states that are stable or nearly so in a larger supercell, of 128 atoms whose images lie 15.0 Å apart, and corrected them likewise. That changed their energies by +0.03 eV at −1. HSE06 wasn't run in that cell, and its energies at those charges are given the same changes.", "As the Fermi level rises through the gap, the defect's charge goes from 0 to −1. (0/−1) isn't settled, and came out 0.30 eV above the valence-band top and 1.53 eV below the conduction-band bottom. No positive state was found to be stable in the gap.", "Counting from the valence-band top, the study from r²SCAN+rVV10's energies, in HSE06's gap of 1.84 eV on r²SCAN's structure, has (0/−1) shallow, about 0.061 eV from the valence-band top by a hydrogen-like model.", "At a charge of −1, it has 3 Ga at 2.32 Å, where Se had 3 Ga at 2.45 Å. At a charge of 0, with one unpaired electron, it has 3 Ga at 2.32 Å, where Se had 3 Ga at 2.45 Å.", "The defect's own relaxation in HSE06 gained 0.01 eV at 0 and 0.00 eV at −1. At a charge of 0 a carrier has a wide orbital, which in so small a cell gains up to 0.11 eV too much by exchange with itself, so it may be bound that much less.", "The following capture's numbers are only for information, and aren't settled, since its level isn't. At a charge of 0 the defect can capture an electron from the conduction-band bottom, which frees 1.53 eV. The atoms then move, by 1.1 amu^½ Å in mass-weighted distance, and give 0.10 eV to phonons, so the emission peaks at 1.43 eV. Of that relaxation, 0.05 eV is the correction for the cell's size, mostly for the ions' polarisation beyond it. The motion and its forces are only those within the cell. They relax too little within the cell for the phonons' energy to be told from noise, but by a classical estimate the band is 0.17 eV wide at half its height at 300 K. As it came, that energy is 27 meV, for a Huang–Rhys factor of 3.6, which is only for information. The two states' parabolas cross 5.3 eV up, which is the classical barrier to capture without light. Any error in HSE06's gap passes into these energies.", "The levels on the other site are only for information, and are from r²SCAN+rVV10's energies in the first supercell, counted from HSE06's valence-band top. On Se1 it costs 0.01 eV more in mid-gap, and has (0/−1) shallow, about 0.061 eV from the valence-band top by a hydrogen-like model."]}, "run_times": {"this_property": ["Our DFT code, r²SCAN single point, 2 runs (4 atoms): 5 s (100 k-points) and 12 s (400 k-points) on 4 vCPUs.", "Our DFT code, r²SCAN single point with band energies, 4 runs (4 atoms): from 7 s (100 k-points, bands at 25 k-points) to 11 s (100 k-points, bands at 80 k-points) on 4 vCPUs, summing to 36 s.", "Our DFT code, HSE06 single point with band energies (4 atoms, 196 k-points, bands at 2 k-points): 23 s on 16 vCPUs (AMD EPYC).", "Our DFT code, r²SCAN DFPT Γ-point phonons, permittivity and Born charges with their ground state (4 atoms, 256 k-points, 864-point k-mesh for the density and further k-points of its own for the field's response): 31 s on 16 vCPUs (AMD EPYC).", "pydefect, finite-size charge corrections, 16 runs: 2 to 3 s each on 4 vCPUs, summing to 34 s.", "Its runs, timed or not, include those on the perfect crystal, and the semilocal search for the defect's structures."]}}